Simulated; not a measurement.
{"formula": "LaRhCuSi2", "space_group": "I-4m2", "property": "plasma frequency and Fermi velocity", "method": {"name": "r²SCAN", "program": "The DFT code and BoltzTraP2 26.3.1", "known_error": "In our tests on 28 metals, its plasma frequencies missed the measured ones by 13% in the median and were mostly too high, most of all in the magnets Fe and FeSn, at 1.7 and 2.6 times the measured."}, "notes": ["BoltzTraP2 interpolated the bands from 210 irreducible k-points. The sums over the Fermi surface are at 300 K, without spin–orbit coupling. The plasma frequency is Drude's, unscreened. All electrons are taken to have one mean free path λ, which isn't calculated. Correlations that make electrons heavier are left out."], "structure": {"cell": {"a": 4.182, "c": 9.938}, "sites": [["La", "2a", 0, 0, 0], ["Rh", "2c", 0, 0.5, 0.25], ["Cu", "2d", 0, 0.5, 0.75], ["Si", "4e", 0, 0, 0.3741]], "relaxed_in": "r²SCAN", "starting_structure": "a calculated one from the Alexandria database"}, "values": {"plasma_frequency_eV": 4.56, "rms_fermi_velocity_1e5_m_per_s": 4.53, "resistivity_times_mean_free_path_1e-16_ohm_m2": 12.3, "lowest_plasma_frequency_eV": 3.99, "highest_plasma_frequency_eV": 5.53, "resistivity_times_mean_free_path_along_best_axis_1e-16_ohm_m2": 9.8, "resistivity_times_mean_free_path_along_worst_axis_1e-16_ohm_m2": 14.0}, "ground_state": {"method": "r²SCAN", "program": "dft", "energy_above_hull_meV_per_atom": 76, "magnetic_order": "none"}, "notes_on_the_results": {"notes": ["The plasma frequency is 3.99 eV in the ab plane and 5.53 along c, with a root mean square of 4.56. On their own k-mesh, these sums have 0.67 states per eV and atom at the Fermi level.", "The resistivity times λ is 14.0 × 10⁻¹⁶ Ω m² in the ab plane and 9.80 along c, with a harmonic mean of 12.3."]}, "run_times": {"this_property": ["r²SCAN single point with band energies, 3 runs (5 atoms, 512 k-points): from 13 s (bands at 89 k-points) to 29 s (bands at 320 k-points) on 4 vCPUs (AMD EPYC), summing to 57 s.", "BoltzTraP2, band interpolation and Boltzmann transport, 2 runs (5 atoms, 4 bands): 8 s (89 irreducible k-points) and 8 s (210 irreducible k-points) on 4 vCPUs (AMD EPYC).", "Together these used 4.9 vCPU-minutes."]}}